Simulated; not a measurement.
{"formula": "KPuVCl6", "space_group": "P-31c", "property": "relaxed structure and formation energy", "method": {"name": "r²SCAN+U+rVV10 (U = 1 eV on V)", "program": "dft", "known_error": "On oxides and halides with a U in our tests, it missed measured formation enthalpies by 0.03 eV per atom and volumes by 2% on average."}, "notes": ["A learned potential took the relaxation's first steps, and DFT finished it. No distortion of lower symmetry was looked for, except any that an order of spins or orbitals brings, so the crystal may be unstable against one.", "The values with spin–orbit coupling rest on a further run, with no atom moved and the spins started along c. All the others leave it out. With Pa to Cm we haven't tested the coupling's effect on the formation energy against measurement, and it can differ much between functionals and between programs.", "The hull is built from a list of measured and predicted phases of these elements, in the same method. Most of those were relaxed by a learned potential and then loosely by DFT, which in a few left the potential's cell as it was.", "The energies of the metals with a U, and of O₂, F₂ and Cl₂, each have a shift that is fitted to measured formation enthalpies.", "The density takes Pu's mass number as 244.", "Our list of phases has no other structure of this formula, so none was compared.", "A partly filled 5f shell has several states in r²SCAN, and a calculation can end in one that is up to 0.1 eV per atom above the lowest, with another gap and another ranking of the magnetic orders.", "The moments on plutonium are the spins alone, without the orbital moment, which opposes the spin and is usually as large or larger. The real moments on plutonium, and their order, may be quite different, or they may vanish. With five 5f electrons plutonium's real moment is about 1 μB at most, and with six it is zero, so a larger spin here doesn't mean a larger real moment.", "Plutonium has no stable isotope, so this crystal is radioactive.", "With spin–orbit coupling a gap in r²SCAN+U+rVV10 is usually too narrow, so it needn't be nearer the real one than the gap without.", "r²SCAN+U+rVV10 can choose the wrong magnetic order, or give one to a crystal that really has none."], "caution": "Some of these results are doubtful; see the notes after them.", "values": {"formation_energy_eV_per_atom": -2.09, "energy_above_hull_meV_per_atom": 53, "band_gap_eV": 1.11, "gap_is_direct": false, "least_direct_gap_eV": 1.13, "density_g_per_cm3": 3.47, "volume_Å3_per_atom": 29.05, "magnetic_order": "ferromagnetic", "kind_of_order_is_decided_in_this_method": false, "net_moment_μB_per_formula_unit": 8.0, "formation_energy_with_spin_orbit_eV_per_atom": -2.077, "band_gap_with_spin_orbit_eV": 0.98, "dimensions_of_bonding": 3, "is_polar": false, "nearest_neighbours_Å": {"V–Cl": 2.5, "Pu–Cl": 2.73, "K–Cl": 3.07}, "neighbours": {"K": "6 Cl at 3.07 Å [KCl₆ octahedron]", "Pu": "6 Cl at 2.73 Å [PuCl₆ octahedron, angles 79 to 94°]", "V": "6 Cl at 2.50 Å [VCl₆ octahedron, angles 87 to 94°]", "Cl": "1 V at 2.50 Å, 1 Pu at 2.73 Å and 1 K at 3.07 Å"}, "shortest_distances_of_other_pairs_Å": {"Pu–V": 3.92}, "lowest_mixture_of_other_formulas": [{"formula": "K2PuCl5", "space_group": "Pnma", "share_of_atoms": 0.444, "formation_energy_eV_per_atom": -2.389, "structure_is_from": "the Materials Project"}, {"formula": "VCl2", "space_group": "P-3m1", "share_of_atoms": 0.333, "formation_energy_eV_per_atom": -1.623, "structure_is_from": "the Materials Project"}, {"formula": "PuCl3", "space_group": "P6_3/m", "share_of_atoms": 0.222, "formation_energy_eV_per_atom": -2.43, "structure_is_from": "the Materials Project"}], "energy_above_that_mixture_meV_per_atom": 53}, "structure": {"cell": {"a": 6.785, "c": 13.117}, "sites": [["K", "2b", 0, 0, 0], ["Pu", "2c", "1/3", "2/3", 0.25], ["V", "2d", "2/3", "1/3", 0.25], ["Cl", "12i", 0.0256, 0.3771, 0.6384]], "relaxed_in": "r²SCAN+U+rVV10 (U = 1 eV on V)", "before_relaxation": {"source": "a calculated one from the Alexandria database", "space_group": "P-31c", "cell": {"a": 6.762, "c": 13.979}, "sites": [["K", "2b", 0, 0, 0], ["Pu", "2c", "1/3", "2/3", 0.25], ["V", "2d", "2/3", "1/3", 0.25], ["Cl", "12i", 0.0318, 0.3785, 0.6452]]}}, "notes_on_the_results": {"notes": ["Through its 6 Cl, Pu shares edges with 3 V. Through its 6 Cl, V shares edges with 3 Pu. That count leaves out K.", "The formation energy is relative to bcc K, distorted δ-Pu (not its usual form, antiferromagnetic in r²SCAN+rVV10, unlike the real metal), V's fitted energy and Cl₂'s fitted energy.", "The magnetic order is undecided, since the lowest states are too close to rank with confidence.", "The gap depends on the order: in r²SCAN+U+rVV10 and on the same k-points, another state, with a net moment of 5.0 μB per formula unit, has a gap that is 0.09 eV narrower.", "A distortion to a lower symmetry shifts atoms by up to 0.02 Å, which is averaged out in the structure that is given. Before that averaging, Pu has 6 Cl (4 at 2.72 and 2 at 2.75 Å).", "Occupations of the d shells' natural orbitals, out of 1 for each spin, with U = 1 eV on V: V, majority 0.99, 0.98, 0.97, 0.16 × 2 and minority 0.13 × 2, 0.03 × 3.", "Both edges of the gap belong to the majority spin. The least direct gap within one spin lies at M. r²SCAN puts the filled 5f levels of plutonium too high and the empty ones too low, so the real gap may be much wider than r²SCAN's, as it was by 1.5 to 2 eV in our tests of three dioxides."]}, "run_times": {"relaxation_and_ground_state": ["The learned potential PET-OMat, first guess at the structure, which DFT may not use (18 atoms): 11 s on 4 vCPUs (Intel Xeon).", "r²SCAN+U+rVV10 single point (18 atoms, 32 k-points, spin-polarised): 2.1 min on 4 vCPUs (Intel Xeon).", "r²SCAN+U+rVV10 single point, 23 runs (spin-polarised): from 23 s (18 atoms, 48 k-points, light settings) to 14 min (36 atoms, 48 k-points, light settings) on 16 vCPUs, summing to 76 min.", "r²SCAN+U+rVV10 single point (36 atoms, 48 k-points, spin-polarised, light settings): 15 min on 32 vCPUs (Intel Xeon).", "r²SCAN+U+rVV10 relaxation, 6 runs (spin-polarised): from 99 s (18 atoms, 48 k-points, 7 steps) to 45 min (36 atoms, 48 k-points, 4 steps) on 16 vCPUs, summing to 1.8 h.", "r²SCAN+U+rVV10 single point with band energies, 3 runs (18 atoms, spin-polarised): from 72 s (18 k-points, bands at 17 k-points) to 12 min (96 k-points, bands at 84 k-points) on 16 vCPUs, summing to 16 min.", "r²SCAN+U+rVV10+SOC single point with band energies, 2 runs (18 atoms, 18 k-points): 3.0 min (bands at 17 k-points) and 43 min (with a search for the band edges over many further k-points) on 16 vCPUs.", "Together these used 73 vCPU-hours."]}}